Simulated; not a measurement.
{"formula": "CuAs2O4", "space_group": "P4_2/mbc", "property": "the optical frequencies, with the atoms that move in each", "method": {"name": "lattice dynamics at Γ, starting from the crystal as relaxed in optB88-vdW", "program": "VASP 6.6.1", "run_in": "optB88-vdW", "as_run": ["VASP calculated the vibrations at Γ from displacements in optB88-vdW, for the relaxed crystal, in its magnetic order."], "in_general": "The harmonic frequencies at the zone centre of the primitive cell are calculated in the ground state's own method and magnetic order, for a metal or an insulator. They leave out the longitudinal shift, anharmonicity and the rest of the zone, so they can't show that a crystal is stable. Against 15 or more crystals' measurements, r²SCAN's and HSE06's highest frequency was typically 2 or 3% off, more if soft. Our DFT code gives the force constants, or VASP the forces on displaced atoms, from which our own scripts take them. The scripts impose the crystal's symmetry and the acoustic sum rule, and find the modes."}, "notes": ["VASP calculated the vibrations at Γ from displacements in optB88-vdW, for the relaxed crystal, in its magnetic order."], "caution": "Some of these results are doubtful; see the notes after them.", "structure": {"cell": {"a": 8.687, "c": 5.622}, "sites": [["Cu", "4d", 0, 0.5, 0.25], ["As", "8h", 0.1587, 0.2017, 0], ["O", "8g", 0.2023, 0.7023, 0.25], ["O", "8h", 0.1256, 0.4056, 0]], "relaxed_in": "optB88-vdW", "starting_structure": "a measured one from the Crystallography Open Database"}, "values": {"lowest_optical_vibration_at_Γ_in_cm⁻¹": 18, "highest_vibration_at_Γ_without_the_longitudinal_shift_in_cm⁻¹": 728}, "notes_on_the_results": {"notes": ["Optical vibrations at Γ in cm⁻¹, each with the element that has the largest share of its kinetic energy: 18 (74% O), 26 (71% As), 39 (×2, 56% As), 62 (×2, 52% As), 62 (72% As), 64 (68% As), 70 (64% O), 83 (×2, 44% As), 100 (×2, 38% O), 105 (×2, 53% Cu), 109 (70% As), 125 (75% As), 130 (×2, 53% O), 130 (74% As), 132 (72% As), 151 (46% O), 157 (50% O), 165 (×2, 62% As), 176 (×2, 64% Cu), 179 (55% As), 193 (64% As), 207 (58% O), 221 (58% O), 231 (×2, 47% O), 234 (72% As), 247 (81% As), 249 (×2, 51% O), 255 (×2, 57% As), 280 (58% O), 301 (51% O), 352 (×2, 83% O), 355 (58% O), 372 (×2, 98% O), 379 (64% O), 388 (×2, 45% O), 399 (47% O), 401 (72% O), 412 (54% O), 418 (×2, 76% O), 432 (82% O), 437 (86% O), 440 (×2, 86% O), 440 (85% O), 463 (81% O), 471 (×2, 78% O), 479 (77% O), 480 (77% O), 498 (83% O), 519 (99% O), 530 (×2, 93% O), 536 (100% O), 542 (×2, 89% O), 570 (90% O), 590 (92% O), 649 (×2, 89% O), 698 (×2, 90% O), 700 (90% O), 700 (91% O), 716 (89% O), 728 (90% O). In a polar crystal these are the transverse frequencies.", "The lowest frequency is too near zero to tell whether the crystal would distort, since for such a vibration a real one under 20 cm⁻¹ can't be told from an imaginary one.", "Each element's frequency in cm⁻¹, if one of its atoms moved in every primitive cell, all in step, with the other atoms held, as a root mean square over sites and directions: Cu 236, As 262 and O 441. The root mean square of all the frequencies at Γ, with the three acoustic ones as zero, is 372 cm⁻¹."], "on_the_method": {"caveats": ["The lowest frequency is too near zero to tell whether the crystal would distort, since for such a vibration a real one under 20 cm⁻¹ can't be told from an imaginary one."]}}, "run_times": {"this_calculation": ["VASP, optB88-vdW forces in one displaced cell for Γ phonons, 16 runs (28 atoms, 54 k-points, spin-polarised): 11 to 24 min each on 16 vCPUs, summing to 4.9 h."]}}